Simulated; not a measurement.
{"formula": "ZrVO4F", "space_group": "C2/m", "property": "large polarons", "method": {"name": "r²SCAN, by Fröhlich's model and Feynman's solution of it, from the band masses, the Born charges and the vibrations at Γ", "program": "dft", "known_error": "In our tests on six simple semiconductors and halides, the electrons' coupling lay within 20% of the value that follows from measurements in five (listed by Devreese, arXiv:cond-mat/0004497) and was half of it in CuCl (whose measured phonon we took from memory), and holes, edges of d or f bands and compounds of Pb, Bi or Po weren't tested."}, "notes": ["Masses are in electron masses, at the polar phonons' energy from each band edge, and α is the Fröhlich coupling. The model leaves out short-range forces, which can trap a carrier whatever its α.", "Here k is in the reciprocal vectors of the cell that is given.", "The remaining notes are on the crystal's structure and ground state.", "In our tests on thirteen oxides of pentavalent V, the gap in r²SCAN was from 13% narrower than the measured one to 30% wider, and more often wider."], "caution": "Some of these results are doubtful; see the notes after them.", "values": {"electron_frohlich_coupling": 3.29, "electron_polaron_binding_meV": 253, "electron_polaron_mass_m_e": 3.7, "hole_frohlich_coupling": 7.03, "hole_polaron_binding_meV": null, "hole_polaron_mass_m_e": null, "mean_longitudinal_polar_phonon_meV": 74}, "structure": {"cell": {"a": 9.01, "b": 6.784, "c": 6.507, "beta": 108.56}, "sites": [["Zr", "4i", 0.2148, 0, 0.1036], ["V", "4i", 0.3476, 0, 0.71], ["O", "4i", 0.252, 0, 0.4448], ["O", "4i", 0.4578, 0, 0.2356], ["O", "8j", 0.2061, 0.3087, 0.1509], ["F", "4i", 0.0165, 0, 0.8296]], "relaxed_in": "r²SCAN", "starting_structure": "a calculated one from the Alexandria database"}, "ground_state": {"method": "r²SCAN", "program": "dft", "energy_above_hull_meV_per_atom": 0, "magnetic_order": "none"}, "notes_on_the_results": {"notes": ["ε∞ is 4.14 and ε₀ is 15.0, and 1/ε∞ − 1/ε₀, as a mean over directions, is 0.174. The longitudinal polar modes that screen most lie between 36 and 129 meV. One mean stands for them only roughly.", "Electrons, at the zone-boundary point k = (0, 0, 0.5): the conductivity mass is 1.7, and α uses ⟨√m⟩² = 1.8. Summed over the polar modes, α is 3.29, and with a mean phonon of 74 meV the length √(ħ/2mω) is 5.4 Å. The polaron is bound by 253 meV, and its mass is 3.7. With the band's anisotropy, the coupling is taken to add to the polaron's mass as α = 3.63 would in a round band. By direction and band, the masses run from about 0.98 to 3.5 or more, so one mass stands for them only roughly. So heavy a carrier, with so short a length, may really be a small polaron, which this model doesn't describe.", "Holes, at Γ: the conductivity mass is 6.1, and α uses ⟨√m⟩² = 8.2. Summed over the polar modes, α is 7.03, and with a mean phonon of 74 meV the length √(ħ/2mω) is 2.5 Å. The polaron is bound by 602 meV, and its mass is 490. With the band's anisotropy, the coupling is taken to add to the polaron's mass as α = 9.42 would in a round band. By direction and band, the masses run from about 3.1 to 55 or more, so one mass stands for them only roughly. The polaron's binding and mass count as no value, since so strongly coupled a carrier may well trap itself and hop, which a large polaron's model doesn't describe."]}, "run_times": {"this_property": ["r²SCAN DFPT Γ-point phonons, permittivity and Born charges with their ground state (14 atoms, 48 k-points, further k-points of its own for the field's response): 21 s on 16 vCPUs (AMD EPYC).", "r²SCAN single point with band energies, 2 runs (14 atoms, 48 k-points, bands at 105 k-points): 8 s each on 16 vCPUs (AMD EPYC).", "r²SCAN single point with band energies, 2 runs (14 atoms, 48 k-points, bands at 16 k-points): 7 to 9 s each on 4 vCPUs (AMD EPYC).", "Together these used 11 vCPU-minutes."]}}